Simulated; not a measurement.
{"property": "capture of carriers at a defect's level", "host": "monoclinic HfO₂", "formula": "HfO2", "space_group": "P2_1/c", "defect": "In on a site of Hf next to an interstitial Li", "symbol": "In_Hf–Li_i", "level": "(-1/-2)", "method": "Every value is calculated by DFT, and not measured, in our plane-wave PAW DFT code. Each is under its method's name: the screened hybrid HSE06; DD-r²SCAN, which is r²SCAN with a share of 1/ε∞ = 0.22 of unscreened exact exchange; the middle-range hybrid HISS; or plain r²SCAN, whose gap is too narrow. The cell has 144 sites, on r²SCAN's lattice, with one mean-value k-point and smooth cutoffs centred on 510 eV (HSE06 and HISS) and 540 eV (DD-r²SCAN and r²SCAN). Each charge's start came from a search of many sites, shapes and spins in r²SCAN and HSE06, on an earlier build. HSE06 relaxed those starts. To find two states that a downhill path joins, one charge's structure is then given the other charge and relaxed. Each method relaxed both states at those spins, and followed each along the line through the minima, with closed shells kept unpolarised. Lower electronic states were searched for at both minima's structures, and not at the other points. The points take a looser SCF tolerance than the default, which moved a test's energy by under 0.2 meV. Where the carrier leaves its orbital on the defect, the difference of the two curves is extended as a straight line. Levels have Kumagai and Oba's correction (Phys. Rev. B 89, 195205), and count from that method's own band edges. The ions beyond the cell are added, as a second vibration that a point charge displaces, to the relaxation energies, Huang–Rhys factors, light, barriers and cross-sections. Cross-sections follow Alkauskas, Yan and Van de Walle (Phys. Rev. B 90, 075202), on each method's anharmonic curves. All take HSE06's electron–phonon coupling with the bands within 26 meV of the edge, uncorrected for the cell's charge, and a point charge's Sommerfeld factor at HSE06's harmonic mean mass. That analysis is by our own code. There is no spin–orbit coupling, dispersion term, vibrational entropy or narrowing of the gap by vibrations.", "lab_check": {"result": "This kind missed most of the marks that were set before it was compared with measurements. Only its levels passed. The figures are HSE06's, mostly for Si, Ge and GaN, and no gate oxide or silicon nitride was checked.", "levels": "Passed in HSE06 and DD-r²SCAN, and missed in the other two. 55 of 57 were found, and missed by 0.13 eV on average (10% of the gap), and by up to 0.67. DD-r²SCAN's missed by 0.13, HISS's by 0.18 and r²SCAN's by 0.28. Differences within a host missed by 0.14 eV, which is 90% of their mean size, though those over 0.2 eV had the right sign in 93% of pairs. The only three in oxides (Ga₂O₃ and ZnO) were all about 0.4 eV too shallow (34 to 71% of their depth). HSE06's gaps of GaN and AlN are 8% too narrow, and the other hybrids' 5 to 16% too wide. Oxides' gaps may be further off.", "relaxation_energies": "Missed. 20 were too large by 0.17 eV on average (53% of the measured mean), as an offset and not a factor, and the other hybrids' were larger still. In GaN about 0.07 eV of that comes from how the measured ones are defined. Changes within a host were good to 28%, and those over 0.1 eV had the right sign in 96% of pairs. Ten phonon energies were 37% too low, largely as they leave out the ions beyond the cell.", "light": "Missed. All 16 energies were too low, by 0.45 eV on average (17%; DD-r²SCAN's missed by 12% and HISS's by 11%) and by up to 1.3 in ZnO, though changes over 0.2 eV within a host all had the right sign. Ten widths in GaN were within 11% on average, but their order was unreliable.", "cross_sections": "Missed badly. 30 of 44 got a value. The 16 that release under three times their relaxation energy were off by a median factor of 10, and by up to 10⁵. The other 14 were off by a median factor of about 6,000, and by up to 10¹⁰ or more, nearly all too low, as were all 7 at attractive centres.", "barriers": "Missed. The cross-sections' own had a value for only 11, which missed by 0.02 eV on average, or as much as their size. Of the 16 classical barriers on the curves, 8 were under 0.1 eV, and the rest were 0.12 to 2.3 eV. So a high barrier or a small cross-section here doesn't show that the real capture is slow."}, "known_error": "A random sample, of 69 levels of 25 defects, was repeated in HSE06 in a cell about twice as large, at one k-point. In gaps over 2 eV the levels moved by 0.3% of the gap on average, the relaxation energies by 1.5% of their mean and the barriers by 5% of theirs. In narrower gaps those were 1.3%, 7% and 27%, the last mostly in a few cases. Cross-sections typically moved under twofold, but at worst by over 10⁵ (in Ge). By the later, fuller set of those repeats, about one in nine distances between the minima, and one in seven Huang–Rhys factors, moved by 10% or more. Searching 26 crossings in all coordinates changed their barriers by about 20% of their mean, and lowered 5 by over 0.1 eV. In a small cell, VASP's HSE06 repeated 172 sums of the two relaxation energies to 0.3% of their mean in the wider gaps, and to 0.5% in the narrower. In one more it ended in another electronic state, and was 55% higher. A barrier that rests on an extended curve is rough. Searching 61 defects again, with three times the random moves, found a lower state at 7 of their 183 stable charges (4%).", "definitions": "Q is the mass-weighted distance along the straight line from the higher charge's minimum (x = 0) to the lower's (x = 1). A charge's relaxation energy is its energy at the other's structure above its own minimum. Its phonon energy is from the cell's curvature along Q about that minimum, and its Huang–Rhys factor counts the phonons in its relaxation. A barrier on the curves is the least classical energy at which the two states meet, with the carrier at its band's edge. Tunnelling or a crossing off the line can make a real activation energy far lower, and a repulsive centre's field adds to it. Marcus's is (released − λ)²/4λ, for the mean relaxation energy λ, where the two are within twofold. A capture is inverted if it releases more than the final charge's relaxation energy. Light's energies are vertical ones, between the level and that band's edge. They're given where they lie in the gap and both charges keep the carrier on the defect, and don't show that it glows. A width is at half height, for a Gaussian. It takes one vibration along the line for all those in the cell, and so is narrower than they would give wherever soft and stiff ones both take part. A cross-section is for direct capture by many phonons alone, into one final structure, and is the coefficient over √(3kT/m), with the density-of-states mass. It leaves out capture through excited or hydrogen-like states, other vibrations, Auger capture and light, so a real one can be far larger. The carrier is taken to be in its band, though many oxides trap holes by themselves. A host's atom between the sites, with an empty site beside it, has sometimes just swung aside by about 1 Å, with its bonds whole. A small v is a vacancy.", "notes_with_values_in_HSE06_unless_they_name_another_method": ["In this host HSE06 traps a hole with no defect, about 0.11 eV from its band's edge. So a defect binds one only by as much as its level is deeper than that.", "Some of these results are doubtful; see the notes after them."], "band_gap_eV": {"HSE06": 5.72, "DD-r²SCAN": 6.58, "HISS": 6.58, "r²SCAN": 4.59}, "level_above_valence_band_eV": {"HSE06": 5.75, "DD-r²SCAN": 6.29, "HISS": 6.54}, "distance_between_the_minima_u½Å": {"HSE06": 2.58, "DD-r²SCAN": 2.49, "HISS": 2.95}, "longest_move_of_an_atom_Å": {"HSE06": 0.28, "DD-r²SCAN": 0.19, "HISS": 0.35}, "part_of_each_relaxation_energy_from_ions_beyond_the_cell_eV": 0.28, "states": [{"charge": -1, "net_spin_μB": 1, "structure_in_HSE06": "One Li lies between the sites, with 4 O at 1.87 to 1.96 Å, 1 In at 2.44 Å and 1 Hf at 2.51 Å. One In lies on a 7-fold site of Hf, with 7 O at 2.15 to 2.41 Å and 1 Li at 2.44 Å. Those two atoms are 2.44 Å apart.", "relaxation_energy_eV": {"HSE06": 0.79, "DD-r²SCAN": 0.84, "HISS": 0.9}, "phonon_energy_meV": {"HSE06": 23, "DD-r²SCAN": 26, "HISS": 23}, "Huang_Rhys_factor": {"HSE06": 25.0, "DD-r²SCAN": 25.0, "HISS": 31.0}}, {"charge": -2, "net_spin_μB": 0, "structure_in_HSE06": "One Li lies between the sites, with 5 O at 1.83 to 2.25 Å, 1 Hf at 2.50 Å and 1 In at 2.53 Å. One In lies on a 7-fold site of Hf, with 7 O at 2.15 to 2.39 Å and 1 Li at 2.53 Å. Those two atoms are 2.53 Å apart.", "relaxation_energy_eV": {"HSE06": 0.59, "DD-r²SCAN": 0.66, "HISS": 0.7}, "phonon_energy_meV": {"HSE06": 24, "DD-r²SCAN": 26, "HISS": 24}, "Huang_Rhys_factor": {"HSE06": 16.0, "DD-r²SCAN": 18.0, "HISS": 20.0}}], "electron_capture": {"reaction": "In_Hf–Li_i(-1) + e⁻ → In_Hf–Li_i(-2)", "centre": "repulsive", "energy_released_eV": {"HSE06": -0.03, "DD-r²SCAN": 0.29, "HISS": 0.04}, "barrier_on_the_curves_eV": {"DD-r²SCAN": 0.07}, "Marcus's_barrier_eV": {"HSE06": 0.19, "DD-r²SCAN": 0.07, "HISS": 0.18}, "absorbed_light_that_frees_the_carrier_eV": {"HSE06": 0.76, "DD-r²SCAN": 1.13, "HISS": 0.94}, "direct_multiphonon_cross_section_at_300_K_cm²": {"HSE06": 2.1e-19, "DD-r²SCAN": 5.2e-17, "HISS": 3.6e-19}, "its_range_among_the_hybrids_in_decades": 2.4, "in_HSE06": {"coupling_eV_per_u½Å": 0.055, "coupling_taken_at": "In_Hf–Li_i(-2)", "Sommerfeld_factor_at_300_K": 0.009, "coefficient_at_300_K_cm³_per_s": 2e-12, "cross_section_cm²": {"150 K": 4.6e-22, "450 K": 2.8e-18}, "its_activation_energy_near_300_K_eV": 0.19}}, "hole_capture": {"reaction": "In_Hf–Li_i(-2) + h⁺ → In_Hf–Li_i(-1)", "centre": "attractive", "energy_released_eV": {"HSE06": 5.75, "DD-r²SCAN": 6.29, "HISS": 6.54}, "barrier_on_the_curves_eV": {"HSE06": "over 2.5", "DD-r²SCAN": "over 2.5", "HISS": "over 2.5"}, "Marcus's_barrier_eV": {"HSE06": "over 2.5", "DD-r²SCAN": "over 2.5", "HISS": "over 2.5"}, "emitted_light_eV": {"HSE06": 4.96, "DD-r²SCAN": 5.45, "HISS": 5.64}, "its_width_at_0_K_eV": {"HSE06": 0.46, "DD-r²SCAN": 0.48, "HISS": 0.48}, "doubts_on_the_cross_section": "In HSE06 the capture releases over three times its relaxation energy, where one vibration gives far too little, and other routes usually take over. The coupling along the line is very weak, as it is where symmetry forbids it, so other vibrations, or a band just past the edge, may carry the capture. An attractive centre often captures much faster through its hydrogen-like states.", "direct_multiphonon_cross_section_at_300_K_cm²": {"HSE06": "under 1e-24", "DD-r²SCAN": "under 1e-24", "HISS": "under 1e-24"}, "in_HSE06": {"coupling_eV_per_u½Å": 0.0016, "coupling_taken_at": "In_Hf–Li_i(-2)", "Sommerfeld_factor_at_300_K": 30.0}}, "agreement_between_methods": {"the_level_lies": {"outside the gap": "HSE06", "in the gap's upper half": "DD-r²SCAN and HISS"}, "the_lower_barrier_on_the_curves_is": {"the electron's": "HSE06, DD-r²SCAN and HISS"}, "the_electron's_capture_is": {"not inverted": "HSE06, DD-r²SCAN and HISS"}, "the_hole's_capture_is": {"inverted": "HSE06, DD-r²SCAN and HISS"}, "range_of_λ_among_the_hybrids_as_percent_of_its_mean": 15}, "atoms_in_HSE06": {"orbital_that_takes_the_carrier": "By Löwdin's projections at x = 0.5 and one k-point, which can make like atoms differ, it has 30% on Hf1 (mostly d), 18% on Hf2 (mostly d), 16% on Hf3 (mostly d) and 5% on Hf4 (mostly d), and 15% on the half of the atoms that is furthest from the defect.", "bonds_and_near_distances_that_change_most_Å_from_-1_to_-2": ["O10–Li1 2.538 → 2.251", "Hf1–O10 2.225 → 2.326", "Li1–In1 2.444 → 2.532", "O12–Hf3 2.157 → 2.233", "O11–Hf4 2.122 → 2.050", "O4–Li1 1.956 → 2.017"], "columns": "atom | place at x = 0, in Å from the defect's middle | move to x = 1, in Å | moments at x = 0 and 1, in μB | Bader charges likewise", "nearest_atoms": ["Li1 | -0.91 -0.07 0.81 | -0.23 0.14 -0.08 | 0.01 0.00 | 0.87 0.87", "In1 | 0.91 0.07 -0.81 | -0.02 -0.01 0.03 | 0.00 0.00 | 2.01 2.01", "O1 | -0.38 1.57 0.09 | 0.00 0.03 -0.01 | 0.00 0.00 | -1.39 -1.39", "O2 | -1.30 -1.76 1.60 | 0.05 0.05 -0.04 | 0.03 0.00 | -1.42 -1.41", "O3 | -1.00 -0.94 -0.91 | -0.02 0.02 -0.01 | 0.00 0.00 | -1.39 -1.39", "O4 | -0.82 0.67 2.62 | 0.01 0.01 0.01 | 0.01 0.00 | -1.41 -1.40", "O5 | 2.46 1.26 -1.71 | -0.01 -0.01 0.01 | 0.00 0.00 | -1.39 -1.40", "O6 | 0.05 0.76 -2.66 | 0.00 -0.01 0.00 | 0.00 0.00 | -1.35 -1.35", "O7 | 1.95 -1.50 -1.92 | -0.01 0.01 0.00 | 0.00 0.00 | -1.39 -1.39", "O8 | 1.47 -1.36 0.76 | 0.02 -0.01 0.00 | 0.00 0.00 | -1.39 -1.39", "O9 | 1.99 1.20 1.03 | -0.01 0.00 0.00 | 0.00 0.00 | -1.40 -1.40", "Hf1 | -2.70 -0.46 2.53 | 0.00 -0.09 0.06 | 0.33 0.00 | 2.48 2.22", "O10 | -3.17 1.08 0.98 | 0.03 -0.01 -0.02 | 0.01 0.00 | -1.43 -1.44", "O11 | -4.32 -1.46 3.49 | -0.12 0.02 0.03 | 0.05 0.00 | -1.45 -1.44", "Hf2 | -4.71 -2.92 1.98 | 0.06 0.02 0.04 | 0.18 0.00 | 2.66 2.54", "Hf3 | -2.99 -2.53 5.00 | -0.01 -0.01 -0.08 | 0.10 0.00 | 2.71 2.53", "O12 | -2.23 -1.86 6.91 | 0.01 0.01 -0.01 | 0.00 0.00 | -1.36 -1.36", "Hf4 | -5.21 0.10 4.61 | 0.01 0.01 0.01 | 0.04 0.00 | 2.75 2.72"]}, "curves_in_HSE06": {"columns": "x | Q in u½Å | the cell's energy in eV above its own minimum, of In_Hf–Li_i(-1) | of In_Hf–Li_i(-2). Brackets mark a point that the curve leaves out, as one charge's electrons are changing their state there or before it, and a dash one that wasn't obtained.", "points": ["-2.66 | -6.87 | 2.607 | –", "-2.42 | -6.25 | 1.997 | –", "-1.34 | -3.46 | 0.443 | (0.713)", "-0.55 | -1.43 | 0.112 | (0.467)", "0.00 | 0.00 | 0.000 | 0.302", "0.25 | 0.65 | 0.028 | 0.197", "0.50 | 1.29 | 0.116 | 0.098", "0.75 | 1.94 | 0.273 | 0.027", "1.00 | 2.58 | 0.504 | 0.000", "1.58 | 4.09 | 1.367 | 0.182", "2.04 | 5.26 | 2.393 | 0.631", "2.49 | 6.45 | 3.790 | 1.428", "2.95 | 7.62 | 5.589 | 2.633"]}, "host_crystal": {"primitive_cell_Å": ["5.1136 0.0000 -0.0068", "0.0000 5.1816 0.0000", "-0.8647 0.0000 5.2237"], "supercell_matrix": [[-1, 2, -1], [1, 2, 1], [2, -1, -1]], "nearest_image_Å": 12.4, "means_over_directions_in_r²SCAN": {"optical_permittivity": 4.55, "static_permittivity": 17.6, "mean_longitudinal_optical_phonon_meV": 83}, "masses_of_one_band_and_valley_in_HSE06": {"electron": {"density_of_states": 1.6, "harmonic_mean": 1.3}, "hole": {"density_of_states": 3.1, "harmonic_mean": 2.7}}}, "notes_on_the_results": {"notes_with_values_in_HSE06_unless_they_name_another_method": ["In_Hf–Li_i(-1) is never the lowest charge (a negative U), by at least 0.10 eV: 0 and -2 are equal at 5.56 eV from the valence band's edge.", "This In_Hf–Li_i(-2) lies 0.29 eV above the lowest that was found at that charge, and so is metastable. The level between the two charges' lowest states is at 5.46 eV from the valence band's edge.", "The search for starts, in HSE06 or r²SCAN, met a state a little under its own lowest In_Hf–Li_i(-2), at this charge or another, in which the host had rearranged further or another defect had formed. That state wasn't taken as a start.", "At the other charge's structure In_Hf–Li_i(-2) has a lower electronic state than the one whose values are given: by 0.06 eV in DD-r²SCAN (net spin 0 μB) and 0.06 eV in HISS (net spin 0 μB).", "In HSE06 the level lies outside the gap, so one of the two charges would give up its carrier to a band.", "In r²SCAN a carrier spread over the cell on relaxing, so there are no values."]}, "run_times": ["HSE06 relaxation and search for lower electronic states in our DFT code, 4 runs (145 atoms): 35 to 45 s each on one H100.", "HSE06 in our DFT code: both charges' relaxations, the points of both curves, and the searches for lower electronic states (145 atoms): 251 s on one H100.", "HSE06 relaxation of the perfect supercell, and band edges in the primitive cell, in our DFT code (144 atoms): 19 s on one H200.", "HSE06 electron–phonon couplings with the band edges in our DFT code (145 atoms): 82 s on one H100.", "DD-r²SCAN in our DFT code: both charges' relaxations, the points of both curves, and the searches for lower electronic states (145 atoms): 320 s on one H100.", "DD-r²SCAN relaxation of the perfect supercell, and band edges in the primitive cell, in our DFT code (144 atoms): 17 s on one H200.", "HISS in our DFT code: both charges' relaxations, the points of both curves, and the searches for lower electronic states (145 atoms): 342 s on one H100.", "HISS relaxation of the perfect supercell, and band edges in the primitive cell, in our DFT code (144 atoms): 49 s on one H200.", "r²SCAN in our DFT code: both charges' relaxations, the points of both curves, and the searches for lower electronic states (145 atoms): 1,744 s on 32 vCPUs (Intel Xeon 6975P-C).", "r²SCAN relaxation of the perfect supercell, and band edges in the primitive cell, in our DFT code (144 atoms): 20 s on 32 vCPUs (AMD EPYC)."]}